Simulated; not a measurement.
{"formula": "VWRh2", "space_group": "P4/mmm", "property": "optical response and colour of a metal", "method": {"name": "r²SCAN", "program": "dft", "known_error": "In our tests on 21 metals, its reflectance near 633 nm missed the measured one by 4 percentage points in the median, but by 19 to 28 in copper, TiN and AuAl₂, and in an earlier test by 38 in VN."}, "notes": ["The spectrum is that of independent particles, without local fields or spin–orbit coupling. The free electrons' damping isn't calculated, but taken as 0.1 eV. The transitions between bands are smeared by 0.1 eV, and their lifetimes, which would smooth peaks and dips, are left out.", "A reflectance is a flat surface's at normal incidence, and the colour is that of its mirror reflection in daylight. They and ε are means over polarisations. The film is free-standing and has that mean ε, and the sunlight is AM1.5G. The sphere is far smaller than the wavelength, and a value for a range is a mean over photon energy. The dip is the lowest clear local minimum from 390 to 750 nm, and its place is only rough.", "The lowest plasmon is taken as the first energy at which ε₁ rises through zero with an ε₂ under 2, or under 5 if that zero is sharp. The strongest peak of energy loss can lie far higher. Over 8 eV ε₁ often grazes zero, so the plasmon can be many eV wide, and another zero could have counted. Its energy hasn't been tested against measurement."], "structure": {"cell": {"a": 3.839, "c": 3.803}, "sites": [["V", "1a", 0, 0, 0], ["W", "1c", 0.5, 0.5, 0], ["Rh", "2e", 0, 0.5, 0.5]], "relaxed_in": "r²SCAN", "starting_structure": "a calculated one from the Alexandria database"}, "values": {"unscreened_plasma_energy_of_free_electrons_eV": 7.2, "polarisation_of_plasmon_and_onset": "none, as they are those of the mean ε", "lowest_plasmon_eV": 10.15, "interband_onset_eV": null, "reflectance_percent": {"450 nm": 61, "550 nm": 67, "633 nm": 64, "650 nm": 63}, "permittivity_at_633_nm": {"ε1": 4.8, "ε2": 46}, "dip_in_reflectance": {"wavelength_nm": 410, "reflectance_percent": 59}, "interband_ε2": {"0.5 eV": 23, "0.75 eV": 12, "1 eV": 15, "1.25 eV": 29, "1.5 eV": 34, "2 eV": 46, "3 eV": 23, "5 eV": 11}, "colour_CIELAB": {"L*": 85, "a*": -2, "b*": 4, "C*": 5}, "sunlight_absorbed_by_an_opaque_piece_percent": 35, "daylight_through_a_10_nm_film_percent": 10, "width_of_hyperbolic_range_eV": 0.0, "absorption_of_a_small_sphere_in_water_um2_per_um3": {"400 to 700 nm": 8.5, "700 to 1350 nm": 4.2}, "mean_interband_ε2_from_800_to_2500_nm": 21}, "ground_state": {"method": "r²SCAN", "program": "dft", "energy_above_hull_meV_per_atom": 56, "magnetic_order": "none"}, "notes_on_the_results": {"notes": ["The mean ε₁ first rises through zero at 1.10 eV, but with an ε₂ of 24 that is too damped to count as a plasmon. The lowest zero that is sharp, or has little loss, is the plasmon at 10.15 eV.", "Up to 8 eV, the mean ε₂ of the transitions between bands has a local peak of 46 at 2.0 eV. It is already over 1 at 0.3 eV, the lowest energy that is looked at, so no onset is given. A clear window, in which it stays under 1 just above the plasmon, is looked for only where the plasmon lies under 5 eV.", "At 633 nm, depending on the polarisation, it reflects 67% across c and 58% along c, a contrast of 9 points.", "The absorption of a small sphere of it in water has no strong, clear peak between 0.5 and 5 eV, but rises to 39 μm² per μm³ by 5 eV. The sphere's plasmon needs ε₁ near −3.5 and a small ε₂.", "From 2.72 eV to 4.03 eV, ε₁ is negative for one polarisation and positive for another, and that is the widest of several such stretches. But to count as hyperbolic it has to be larger in size than ε₂ in both, and no such range is 0.05 eV wide. Within that stretch it comes nearest at 2.94 eV, where ε is −9.2 + 25i across c and 7.0 + 19i along c."]}, "run_times": {"this_property": ["r²SCAN single point with independent-particle optics (4 atoms, 1,008 k-points, 252-point k-mesh for the optics, 71 bands, k·p interpolation between the k-points): 29 s on 4 vCPUs (AMD EPYC)."]}}